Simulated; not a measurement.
{"formula": "Y2Cu2O2TeS", "space_group": "P4mm", "property": "refractive index and optical absorption", "method": {"name": "r²SCAN by independent particles, moved to HSE06's gap, without excitons, local fields, phonons or spin–orbit coupling", "program": "dft", "known_error": "In our tests on 54 crystals with direct gaps over 1.2 eV, it missed the refractive index measured below the gap by 3% on average, while Abbe numbers were about a quarter too high, and absorption near the edge was often only half the measured."}, "notes": ["If p, d or f levels of Te form a band edge, spin–orbit coupling mixes them, which can brighten a weak or forbidden transition, though not one that parity forbids, and can shrink the spread between polarisations.", "The onsets share the error of HSE06's gap. In our tests on 80 compounds of Cu or Ag, HSE06 missed the measured gap by 0.35 eV on average, and was usually too narrow.", "The remaining notes are on the crystal's structure and ground state.", "r²SCAN puts Cu's and Ag's filled d levels too high, so such a compound's gap is typically 0.6 to 1.1 eV too narrow, and can close.", "With spin–orbit coupling a gap in r²SCAN is usually too narrow, so it needn't be nearer the real one than the gap without."], "caution": "Some of these results are doubtful; see the notes after them.", "structure": {"cell": {"a": 3.901, "c": 8.861}, "sites": [["Y", "1a", 0, 0, 0], ["Y", "1b", 0.5, 0.5, 0.2482], ["Cu", "2c", 0.5, 0, 0.6733], ["O", "2c", 0.5, 0, 0.1242], ["Te", "1a", 0, 0, 0.4635], ["S", "1b", 0.5, 0.5, 0.8219]], "relaxed_in": "r²SCAN", "starting_structure": "a calculated one from the Open Quantum Materials Database"}, "values": {"refractive_index_at_long_wavelengths": 2.67, "electronic_permittivity": 7.14, "refractive_index_at_589_nm": 2.91, "refractive_index_at_589_nm_by_polarisation": {"across c": 2.96, "along c": 2.8}, "birefringence_at_long_wavelengths": 0.083, "birefringence_at_589_nm": 0.156, "abbe_number": null, "onset_of_direct_absorption_at_1_per_μm_eV": 2.25, "onset_above_band_gap_eV": 0.34, "onset_of_direct_absorption_at_10_per_μm_eV": 3.4, "direct_absorption_at_589_nm_per_μm": 0.71, "efficiency_of_an_ideal_solar_cell_0.5_μm_thick_by_direct_absorption_percent": 16.2}, "ground_state": {"method": "r²SCAN", "program": "dft", "energy_above_hull_meV_per_atom": 98, "magnetic_order": "none"}, "notes_on_the_results": {"notes": ["Every transition is moved up by 0.47 eV, which makes the least direct gap 1.95 eV, as in HSE06. The band gap in HSE06 is 1.92 eV, and without phonons nothing is absorbed between the two.", "The transition across r²SCAN's least direct gap, at Γ, is weak: its Kane energy 2|p|²/m is 0.61 eV, as a mean over polarisations (0.91 across c and 0.00 along c). That is summed over the 2 transitions within about 0.03 eV of the lowest. The first transition at that point whose mean Kane energy is 1 eV or more lies 1.31 eV higher.", "Some polarisation reaches 1 per μm at 2.09 eV, and at 2.86 eV all of them do, a spread of 0.77 eV. By axis, it is first reached at 2.09 eV across c and 2.86 eV along c.", "Up to 9 eV, the mean ε₂, smoothed by 0.1 eV, has peaks of 0.78 at 2.8 eV, 10 at 5.2 eV and 9.0 at 7.2 eV.", "Light of 589 nm lies above the direct gap, so the index there is the real part of a complex one, which we haven't tested and which can change fast with the wavelength. The mean index rises by 0.1837 from 656 to 486 nm, for an Abbe number of 10.4, which doesn't count, since the crystal absorbs at or near those wavelengths.", "Sunlight (AM1.5G) offers 16.5 mA/cm² above the band gap of 1.92 eV, of which a film 500 nm thick on a mirror, with no reflection at its front, absorbs 10.9. With only the radiative loss of a perfect absorber with that gap, a film's efficiency would be 16.2%.", "Spin–orbit coupling, which is left out, narrows the least direct gap by 0.19 eV, and may move the onsets by as much. The absorption at 589 nm could then be much stronger."]}, "run_times": {"this_property": ["HSE06 single point with band energies, 2 runs (8 atoms, 147 k-points): 21 s (bands at 6 k-points) and 28 s (bands at 1 k-point) on 16 vCPUs.", "r²SCAN single point with independent-particle optics (8 atoms, 128 k-points, 85 bands, k·p interpolation between the k-points): 33 s on 4 vCPUs (Intel Xeon).", "r²SCAN single point with independent-particle optics (8 atoms, 128 k-points, 1 k-point for the optics, 22 empty bands): 14 s on 4 vCPUs (Intel Xeon).", "Together these used 16 vCPU-minutes."]}}